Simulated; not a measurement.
{"formula": "AgBiSe2", "space_group": "R-3m", "property": "point defect", "of": {"defect": "Se vacancy"}, "method": {"name": "HSE06 supercell at one k-point, with the atoms held where r²SCAN left them after a search in PBEsol, and corrected for its size", "program": "VASP 6.6.1, with our DFT code for the band gap and the permittivities, our DFT code for the step to the valence-band top, and pydefect 0.10.1 for the correction", "known_error": "Seven anion vacancies' levels were 0.5 eV from measured ones on average. Any check of this hybrid's levels against measurement, here or in the notes, used r²SCAN's step from the supercell's highest filled level to the valence-band top. None was repeated with the hybrid's own step, which is used here. That step is calculated in our DFT code, and is taken to be the same in VASP."}, "notes": ["Charges from +2 to 0 were calculated, in a supercell of 48 atoms whose images lie 10.9 Å apart. There, at one mean-value k-point, away from Γ, VASP relaxed eight defect structures with PBEsol, and then, with r²SCAN, the best at each charge that the defect held. A relaxation stops, often at its first step in the second functional, once it is predicted to gain under 4 meV more in the first or 8 meV in the second, and that gain is counted. One that runs out of steps may have up to 50 meV left. The size correction (after Kumagai and Oba) uses a static permittivity of 41 to 105 by axis.", "Only the nearest neighbours are listed, so longer bonds may be left out.", "The remaining notes are on the crystal's structure and ground state.", "A measured crystal that otherwise matches it is reported with a distortion to a lower symmetry, which the calculated one lacks.", "r²SCAN puts Cu's and Ag's filled d levels too high, so such a compound's gap is typically 0.6 to 1.1 eV too narrow, and can close.", "With spin–orbit coupling a gap in r²SCAN is usually too narrow, so it needn't be nearer the real one than the gap without."], "caution": "Some of these results are doubtful; see the notes after them.", "structure": {"cell": {"a": 4.171, "c": 19.801}, "sites": [["Ag", "3a", 0, 0, 0], ["Bi", "3b", 0, 0, 0.5], ["Se", "6c", 0, 0, 0.2538]], "relaxed_in": "r²SCAN", "starting_structure": "a measured one from the Crystallography Open Database"}, "values": {"host_band_gap_eV": 0.72, "stable_charges": [2, 0], "further_charges_may_be_stable": true, "transition_levels": [{"charges": "+2/0", "above_valence_band_eV": 0.38, "below_conduction_band_eV": 0.34}]}, "ground_state": {"method": "r²SCAN", "program": "our DFT code", "energy_above_hull_meV_per_atom": 0, "magnetic_order": "none"}, "notes_on_the_results": {"notes": ["VASP then ran HSE06 on three of the defect's structures and on the perfect cell, with the atoms held. Those are the states that were stable in r²SCAN or might become so, and the hybrid hasn't tested any other charge. The valence-band top is the perfect cell's highest level, moved by HSE06's own step from its k-point to the true top, and the gap of 0.7 eV is HSE06's by our DFT code. These values leave out spin–orbit coupling, which narrows the ground state's gap by 0.28 eV. The step from the perfect cell's highest filled level to the valence-band top is 0.53 eV, by two HSE06 runs in our DFT code on r²SCAN's structures: the perfect supercell at its one k-point, and the crystal's own cell on a k-mesh. Having only one k-point shifts that level, usually downwards through the exact exchange, and counting the step from it cancels that error.", "As the Fermi level rises through the gap, the defect's charge goes from +2 to 0. (+2/0) lies 0.38 eV above the valence-band top and 0.34 eV below the conduction-band bottom. It takes more than one electron at once (negative U), and there the charge +1 lies 0.12 eV higher. No negative state was found to be stable in the gap.", "Counting from the valence-band top, the study from r²SCAN's energies, in the same gap, has (+2/0) at 0.30 eV.", "At a charge of +2, its 3 nearest Ag (at first 2.88 Å away) move about 0.15 Å outwards, and its 3 nearest Bi (at first 2.96 Å away) move about 0.1 Å outwards. At a charge of 0, one Ag atom nearby moves 1.1 Å towards the site, and then has 2 Ag at 2.84 to 2.87 Å, 4 Se at 2.86 to 3.25 Å and 2 Bi at 3.26 Å, while 2 other Ag atoms move 0.9 to 1.1 Å towards the site.", "No run was made at a negative charge, since the search stops where PBEsol shows no level of the defect's own for more electrons, so such a state isn't ruled out.", "The remaining notes are on the crystal's structure and ground state.", "The crystal's relaxation began in space group P-3m1 with 12 atoms in the primitive cell, and ended within 0.03 Å of the higher symmetry of space group R-3m.", "Learned potentials relaxed some other structures of this formula and put them higher, and DFT didn't calculate them, so one may still be lower."]}, "run_times": {"this_property": ["Our DFT code, HSE06 single point with band energies (4 atoms, 196 k-points, bands at 7 k-points): 80 s on 16 vCPUs (AMD EPYC).", "Our DFT code, HSE06 single point (4 atoms, 196 k-points): 23 s on 16 vCPUs (AMD EPYC).", "Our DFT code, r²SCAN single point with band energies (4 atoms, 196 k-points, bands at 4 k-points): 7 s on 4 vCPUs (AMD EPYC).", "Our DFT code, r²SCAN DFPT Γ-point phonons, permittivity and Born charges with their ground state (4 atoms, 256 k-points, 1,372-point k-mesh for the density and further k-points of its own for the field's response): 53 s on 16 vCPUs (AMD EPYC).", "pydefect, finite-size charge corrections, 9 runs: 2 to 4 s each on 4 vCPUs, summing to 23 s.", "Our DFT code, HSE06 single point of the perfect supercell for the step to the valence-band top (48 atoms, 1 k-point): 30 s on 16 vCPUs (Intel Xeon).", "Our DFT code, HSE06 single point with band edges for the step to the valence-band top (4 atoms, 196 k-points): 18 s on 16 vCPUs (Intel Xeon).", "Its runs, timed or not, include those on the perfect crystal, and the semilocal search for the defect's structures."]}}